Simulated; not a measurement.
{"formula": "Cu2Ga2SeS3", "space_group": "C2", "property": "point defect", "of": {"defect": "Si on Ga's site"}, "method": {"name": "DD-RSH-CAM supercell at one k-point, with the atoms held where r²SCAN left them after a search in PBEsol, and corrected for its size", "program": "VASP 6.6.1, with our DFT code for the band gap and the permittivities, and pydefect 0.10.1 for the correction", "known_error": "Seventeen donors' levels were 0.19 eV from measured ones on average, but the six deeper than 0.1 eV were 0.4 off and the worst 1.7."}, "notes": ["Charges from +1 to −1 were calculated, in a supercell of 48 atoms whose images lie 10.0 Å apart. There, at one mean-value k-point, away from Γ, VASP relaxed eleven defect structures with PBEsol, and then, with r²SCAN, the best at each charge that the defect held. A relaxation stops, often at its first step in the second functional, once it is predicted to gain under 4 meV more in the first or 8 meV in the second, and that gain is counted. One that runs out of steps may have up to 50 meV left. The size correction (after Kumagai and Oba) uses a static permittivity of 9.9 to 10.7 by axis.", "Only the nearest neighbours are listed, so longer bonds may be left out.", "The remaining notes are on the crystal's structure and ground state.", "r²SCAN puts Cu's and Ag's filled d levels too high, so such a compound's gap is typically 0.6 to 1.1 eV too narrow, and can close."], "caution": "Some of these results are doubtful; see the notes after them.", "structure": {"cell": {"a": 11.926, "b": 5.38, "c": 5.397, "beta": 116.67}, "sites": [["Cu", "4c", 0.1324, 0, 0.8679], ["Ga", "4c", 0.1267, 0.4804, 0.3825], ["Se", "2a", 0, 0.7444, 0], ["S", "2b", 0, 0.2353, 0.5], ["S", "4c", 0.2498, 0.2355, 0.2522]], "relaxed_in": "r²SCAN", "starting_structure": "a calculated one from the Open Quantum Materials Database"}, "values": {"host_band_gap_eV": 2.52, "stable_charges": [1, -1], "further_charges_may_be_stable": true, "transition_levels": [{"charges": "+1/-1", "above_valence_band_eV": 2.45, "below_conduction_band_eV": 0.06}]}, "ground_state": {"method": "r²SCAN", "program": "our DFT code", "energy_above_hull_meV_per_atom": 5, "magnetic_order": "none"}, "notes_on_the_results": {"notes": ["VASP then ran DD-RSH-CAM on three of the defect's structures and on the perfect cell, with the atoms held. Those are the states that were stable in r²SCAN or might become so, and the hybrid hasn't tested any other charge. The valence-band top is the perfect cell's highest level, moved by r²SCAN's step from its k-point to the true top, and the gap of 2.5 eV is DD-RSH-CAM's by our DFT code. DD-RSH-CAM's share of exact exchange falls from 100% at short range to 13% at long range, which is the inverse of the crystal's electronic permittivity, and is half way between at 0.4 Å. In our tests DD-RSH-CAM gives Cu₂O its measured gap, but makes those of CuCl, CuBr and CuI 0.5 to 0.8 eV too wide.", "As the Fermi level rises through the gap, the defect's charge goes from +1 to −1. (+1/−1) lies 2.45 eV above the valence-band top and 0.06 eV below the conduction-band bottom. It takes more than one electron at once, but there the charge 0 lies 0.04 eV higher by a hydrogen-like estimate, so near that a negative U isn't shown.", "Counting from the valence-band top, the study from r²SCAN's energies, in HSE06's gap of 1.9 eV, has (+1/0) shallow, about 0.022 eV from the conduction-band bottom by a hydrogen-like model.", "At a charge of +1, it has 3 S at 2.17 Å and 1 Se at 2.30 Å, where Ga had 3 S at 2.30 Å and 1 Se at 2.40 Å. At a charge of −1, it has 3 S at 2.42 Å, 1 Se at 2.76 Å and 1 Cu at 2.79 Å, where Ga had 3 S at 2.30 Å and 1 Se at 2.40 Å, and lies 0.8 Å off the site.", "A charge of 0 came out stable in r²SCAN, and here its energy is only an estimate, so the level that skips it may be false.", "The level (+1/−1) lies so near the conduction-band bottom that the charge −1 may not be stable."]}, "run_times": {"this_property": ["Our DFT code, r²SCAN DFPT permittivity and Born charges with their ground state (8 atoms, 128 k-points, 432-point k-mesh for the density and further k-points of its own for the field's response): 3.0 min on 16 vCPUs (Intel Xeon).", "Our DFT code, RPA@r²SCAN dielectric matrix at one q-point with its ground state (8 atoms, 4 k-points, 645 empty bands, 150 eV screening cutoff): 11 s on 16 vCPUs (AMD EPYC).", "Our DFT code, DD-RSH-CAM single point (8 atoms, 5×5×5 k-mesh): 1.8 min on 16 vCPUs (AMD EPYC).", "Our DFT code, r²SCAN single point (8 atoms, 60 k-points): 6 s on 4 vCPUs (AMD EPYC).", "Our DFT code, HSE06 single point (8 atoms, 5×5×5 k-mesh): 72 s on 16 vCPUs (AMD EPYC).", "Our DFT code, r²SCAN single point with band energies (8 atoms, 128 k-points, bands at 4 k-points): 9 s on 4 vCPUs (AMD EPYC).", "Our DFT code, r²SCAN DFPT Γ-point phonons, permittivity and Born charges with their ground state (8 atoms, 128 k-points, 432-point k-mesh for the density and further k-points of its own for the field's response): 2.0 min on 16 vCPUs (AMD EPYC).", "pydefect, finite-size charge corrections, 19 runs: 2 to 3 s each on 4 vCPUs, summing to 44 s.", "Its runs, timed or not, include those on the perfect crystal, and the semilocal search for the defect's structures."]}}